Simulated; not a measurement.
{"formula": "Mn3Cr3S8", "space_group": "R-3m", "property": "orbital make-up of the electronic states", "method": {"name": "r²SCAN, with Löwdin's projections of the states", "program": "our DFT code", "known_error": "In our tests on 61 crystals, our DFT code and VASP agreed within 0.05 eV on a centre and 1 point on a share nine times in ten, but another choice of orbitals often changes a share by 10 to 60% of itself, and typically moves a centre by 0.1 eV, or by 0.3 for an early metal's d and 0.7 for a metal's p."}, "notes": ["Our DFT code projects the states on free atoms' orbitals, made orthogonal by Löwdin's method, and our own script averages over energy, so counts and shares are approximate.", "A shell's centre is the mean energy of the middle 80% of its filled states, over all its element's atoms, and its marks are the means around their 10% and 90% points. Its count includes its share of the bonds, so a formally empty shell has one too.", "Energies are from the Fermi level, and states are counted down to −12 eV, or −17 for Cr 3d and S 3p. A shell may have gaps between its marks, so its centre is a mean and needn't be a level. Weight in a distant band can pull a mark far out, and the centre too.", "Densities of states are of both spins, and are converged to about 5%, except beside narrow peaks and in dips. Those at the Fermi level are averaged over about 0.1 eV, so beside a steep edge they take in its tail.", "The rest of the states lies in shells that aren't named, such as most elements' outer s, or in no orbital, as between the atoms. Most metals' empty p shells aren't projected on, so their neighbours' counts and shares take in part of that weight.", "The remaining notes are on the crystal's structure and ground state.", "Without a U, r²SCAN can turn an insulating sulfide or selenide with moments into a metal, as r²SCAN did GaV₄S₈ in our tests, though most such metals had no gap in HSE06 either.", "r²SCAN can give a metal moments that are too large, or that the real one lacks, and can choose the wrong order."], "caution": "The crystal's structure or ground state is in some doubt; see the notes after the results.", "values": {"filled_shells": {"Mn 3d": {"electrons_per_atom": 5.3, "centre_eV": -3.47, "lower_mark_eV": -5.1, "upper_mark_eV": -1.6}, "Cr 3d": {"electrons_per_atom": 4.7, "centre_eV": -2.85, "lower_mark_eV": -6.0, "upper_mark_eV": -1.5}, "S 3p": {"electrons_per_atom": 4.8, "centre_eV": -3.75, "lower_mark_eV": -5.7, "upper_mark_eV": -1.6}}, "states_at_the_fermi_level_per_eV_per_atom": 0.24, "mean_states_per_eV_per_atom_in_ranges_from_the_fermi_level": {"−1.5 to 0 eV": 0.32, "−0.3 to 0 eV": 0.14, "0 to 0.3 eV": 0.21, "0 to 1.5 eV": 0.35}, "shares_at_the_fermi_level_percent": {"S 3p": 55, "Mn 3d": 33, "Cr 3d": 6, "the rest": 5}, "states_at_the_fermi_level_per_eV_per_atom_of_its_element": {"Mn 3d": 0.37, "Cr 3d": 0.072, "S 3p": 0.23}}, "structure": {"cell": {"a": 7.158, "c": 17.543}, "sites": [["Mn", "3a", 0, 0, 0], ["Mn", "6c", 0, 0, 0.3757], ["Cr", "9d", 0.5, 0, 0.5], ["S", "6c", 0, 0, 0.2392], ["S", "18h", 0.1534, 0.8466, 0.0886]], "relaxed_in": "r²SCAN", "starting_structure": "a calculated one from the Alexandria database"}, "ground_state": {"method": "r²SCAN", "program": "our DFT code", "energy_above_hull_meV_per_atom": 12, "magnetic_order": "ferrimagnetic", "kind_of_order_is_decided_in_this_method": false}, "notes_on_the_results": {"notes": ["Within 1.5 eV of the Fermi level the density of states, per eV and atom and averaged over about 0.1 eV, is highest (1.02) at the upper end of that range. Within 1.5 eV of the Fermi level it is lowest (0.007) at +0.55 eV.", "The remaining notes are on the crystal's structure and ground state.", "The magnetic order is undecided, since the lowest states are too close to rank with confidence.", "The Mn ions lie on a symmetry axis and, by a rough count from the net moment, may have their d level partly filled, and no run started from a Jahn–Teller distortion that alternates from ion to ion. So r²SCAN could have missed a gap that needs such a distortion, or an order of the orbitals or charges.", "In its magnetic order, a distortion shifts atoms by up to 0.03 Å, which is averaged out in the structure that is given."]}, "run_times": {"this_property": ["Our DFT code, r²SCAN single point with density of states (14 atoms, 6×6×6 k-mesh, 11×11×11 k-mesh for the density of states, spin-polarised): 91 s on 16 vCPUs (AMD EPYC)."]}}